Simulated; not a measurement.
{"formula": "GdRhZn", "space_group": "Pnma", "property": "orbital make-up of the electronic states", "method": {"name": "r²SCAN, with Löwdin's projections of the states", "program": "our DFT code", "known_error": "In our tests on 61 crystals, our DFT code and VASP agreed within 0.05 eV on a centre and 1 point on a share nine times in ten, but another choice of orbitals often changes a share by 10 to 60% of itself, and typically moves a centre by 0.1 eV, or by 0.3 for an early metal's d and 0.7 for a metal's p."}, "notes": ["Our DFT code projects the states on free atoms' orbitals, made orthogonal by Löwdin's method, and our own script averages over energy, so counts and shares are approximate.", "A shell's centre is the mean energy of the middle 80% of its filled states, over all its element's atoms, and its marks are the means around their 10% and 90% points. Its count includes its share of the bonds, so a formally empty shell has one too.", "In our tests against measurement (in arXiv:1505.05245 and arXiv:2007.11150), r²SCAN put the d states of Zn and Cd 1.6 to 3.2 eV too high.", "r²SCAN puts Gd's filled 4f states about 3 eV too high, and its empty ones too low.", "Energies are from the Fermi level, and states are counted down to −12 eV, or −17 for Gd 5d and Zn 3d. A shell may have gaps between its marks, so its centre is a mean and needn't be a level. Weight in a distant band can pull a mark far out, and the centre too.", "Densities of states are of both spins, and are converged to about 5%, except beside narrow peaks and in dips. Those at the Fermi level are averaged over about 0.1 eV, so beside a steep edge they take in its tail.", "The rest of the states lies in shells that aren't named, such as most elements' outer s, or in no orbital, as between the atoms. Most metals' empty p shells aren't projected on, so their neighbours' counts and shares take in part of that weight.", "The d shell of Gd is wide enough to take in part of the neighbours' states, so its weight in the filled states and at the Fermi level can be too high.", "These states are calculated without spin–orbit coupling, which would split Gd 4f.", "The remaining notes are on the crystal's structure and ground state.", "r²SCAN can choose the wrong magnetic order in a metal."], "caution": "The crystal's structure or ground state is in some doubt; see the notes after the results.", "values": {"filled_shells": {"Gd 5d": {"electrons_per_atom": 2.3, "centre_eV": -2.48, "lower_mark_eV": -5.2, "upper_mark_eV": -0.5}, "Gd 4f": {"electrons_per_atom": 7.1, "centre_eV": -5.07, "lower_mark_eV": -5.1, "upper_mark_eV": -5.0}, "Rh 4d": {"electrons_per_atom": 8.6, "centre_eV": -2.34, "lower_mark_eV": -3.7, "upper_mark_eV": -1.4}, "Zn 3d": {"electrons_per_atom": 9.9, "centre_eV": -7.24, "lower_mark_eV": -7.4, "upper_mark_eV": -7.0}}, "states_at_the_fermi_level_per_eV_per_atom": 0.47, "mean_states_per_eV_per_atom_in_ranges_from_the_fermi_level": {"−1.5 to 0 eV": 0.46, "−0.3 to 0 eV": 0.45, "0 to 0.3 eV": 0.48, "0 to 1.5 eV": 0.6}, "shares_at_the_fermi_level_percent": {"Gd 5d": 41, "Rh 4d": 20, "Gd 4f": 3, "Zn 3d": 1, "the rest": 35}, "states_at_the_fermi_level_per_eV_per_atom_of_its_element": {"Gd 5d": 0.58, "Gd 4f": 0.037, "Rh 4d": 0.28, "Zn 3d": 0.008}}, "structure": {"cell": {"a": 6.966, "b": 4.034, "c": 8.089}, "sites": [["Gd", "4c", 0.038, 0.25, 0.1853], ["Rh", "4c", 0.2577, 0.25, 0.8783], ["Zn", "4c", 0.136, 0.25, 0.5633]], "relaxed_in": "r²SCAN", "starting_structure": "a calculated one from the Materials Project"}, "ground_state": {"method": "r²SCAN", "program": "our DFT code", "energy_above_hull_meV_per_atom": 0, "magnetic_order": "antiferromagnetic", "kind_of_order_is_decided_in_this_method": false}, "notes_on_the_results": {"notes": ["Within 1.5 eV of the Fermi level the density of states, per eV and atom and averaged over about 0.1 eV, is highest (1.07) at the upper end of that range. Within 1.5 eV of the Fermi level it is lowest (0.32) at −0.65 eV.", "The remaining notes are on the crystal's structure and ground state.", "The magnetic order is undecided, since the lowest states are too close to rank with confidence."]}, "run_times": {"this_property": ["Our DFT code, r²SCAN single point with density of states (24 atoms, 5×5×5 k-mesh, 640-point k-mesh for the density of states, spin-polarised): 5.0 min on 16 vCPUs (AMD EPYC)."]}}